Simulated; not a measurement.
{"material": "amorphous Zr₆₉Al₁₉Hf₆Y₆ oxide", "family": "amorphous high-κ oxides", "design": {"base": "Zr", "second": "Hf", "second_percent": 6, "third": "Al", "third_percent": 19, "fourth": "Y", "fourth_percent": 6, "nitrogen": 0}, "nominal_atomic_percent": {"Al": 6.61, "Hf": 2.09, "O": 65.22, "Y": 2.09, "Zr": 24.0}, "method": "One cell of this glass, which learned potentials quenched from the melt and DFT then relaxed. One cell's values scatter about the glass's. Springs kept the hot anions from pairing. So fast a quench leaves more disorder than a real glass has, and the composition may really crystallise or unmix. VASP then calculated the cells in r²SCAN+rVV10 at one k-point, without spin. A cell counts as relaxed if no force is over 0.15 eV/Å. A learned potential proposes how the ions follow a strain or a field, and directions in which it slides are pinned. That can leave one cell's modulus a fifth too high. The moduli are Voigt's averages, an upper bound. Neighbours are counted within 1.32 times the cation's usual distance to its three nearest anions, and their means are over the cations. The mean bond length averages each kind of bond's median. The formation energy is from the elements' crystals and molecules, whose runs had their own cutoff and k-meshes, with no correction. The electrons' responses are plain r²SCAN's. The spectrum is of independent electrons on a finer mesh, with the empty bands raised by HSE06's shift. Tauc's line is fitted where α is 30,000 to 200,000 per cm, and no gap is given where it ends well below the cells' lowest transitions. The index is at 633 nm, from ε∞ in a finite field, with that spectrum's dispersion.", "check_against_measurements": {"summary": "Against measurements on dense films and bulk glasses of oxides and oxynitrides, this method's mean error, and its root-mean-square error in a change, were: density 1% low and 5% (45 cases); Young's modulus 18% low and 21% (29 cases); index 1% high and 3% (34 cases); dielectric constant κ 3% low and 37% (76 cases); Tauc gap 13% low and 23% (31 cases, and 1 with no value). Over amorphous materials of all sorts, they were 1% high and 2% for 50 bond lengths, and 1% high and 13% for 53 coordination numbers. No formation energy or thermal conductivity was compared.", "properties": {"density": {"bar": "met", "least_change_taken_as_resolved": "12%"}, "Young's modulus": {"bar": "missed, with an error in a change of 21% (23% among films), against a bar of 11% and 64% for predicting no change", "least_change_taken_as_resolved": "26%"}, "refractive index": {"bar": "missed, with an error in a change of 4.1% among films, against a bar of 3.5% and 19% for predicting no change", "least_change_taken_as_resolved": "7%"}, "dielectric constant κ": {"bar": "missed, with an error in a change of 37% (45% among films), against a bar of 15% and 90% for predicting no change", "least_change_taken_as_resolved": "57%"}, "Tauc gap": {"bar": "missed, with an error in a change of 23%, against a bar of 9% and 39% for predicting no change", "least_change_taken_as_resolved": "26%"}, "mean bond length": {"bar": "missed, with an error in a change of 2.7% among films, against a bar of 2% and 22% for predicting no change", "least_change_taken_as_resolved": "4%"}, "mean coordination number": {"bar": "missed, with an error in a change of 13% (15% among films), against a bar of 10% and 69% for predicting no change", "least_change_taken_as_resolved": "17%"}}}, "known_limit": "In the comparison with measurements, five of nine films with much La or Zr had a calculated κ of 1.6 to 1.8 times the measured one, though two of LaLuO₃ had a third too little. So a rise in κ that comes from adding either may not be real.", "atoms_in_the_cell": {"Al": 6, "Hf": 2, "O": 64, "Y": 2, "Zr": 24}, "density_g_per_cm3": 5.632, "youngs_modulus_gpa": 139.44, "mean_coordination": 6.412, "mean_bond_length_angstrom": 2.109, "formation_energy_ev_per_atom": -3.625, "static_dielectric_constant": 22.988, "refractive_index": 2.143, "tauc_gap_ev": 5.166, "bulk_modulus_gpa": 107.566, "shear_modulus_gpa": 54.301, "electronic_dielectric_constant": 4.446, "hse06_gap_between_levels_at_gamma_ev": 5.06, "failures": [], "structure_from_the_learned_potential": {"cubic_cell_side_angstrom": 10.506, "positions_angstrom": {"Al": [[8.324, 8.456, 0.682], [2.268, 5.514, 1.841], [6.469, 10.134, 5.997], [9.14, 3.725, 9.435], [7.532, 3.231, 1.992], [0.47, 6.659, 4.719]], "Hf": [[4.514, 8.389, 8.012], [6.401, 3.172, 8.231]], "O": [[0.961, 4.216, 2.131], [7.484, 1.487, 1.305], [5.102, 10.084, 7.07], [10.084, 3.305, 7.824], [2.934, 9.57, 2.268], [3.085, 4.781, 3.313], [9.936, 9.226, 0.875], [8.566, 0.141, 4.327], [1.231, 0.4, 0.548], [7.745, 0.195, 7.073], [3.935, 2.329, 4.637], [2.486, 1.271, 8.656], [8.63, 7.753, 9.504], [4.635, 9.336, 9.876], [3.612, 2.057, 1.681], [7.705, 9.982, 10.249], [2.384, 3.515, 10.478], [7.894, 6.734, 4.121], [5.618, 0.226, 4.518], [5.865, 4.767, 6.866], [2.7, 9.625, 7.53], [6.121, 7.483, 0.642], [7.626, 2.928, 6.261], [1.76, 1.825, 3.459], [2.171, 8.384, 10.439], [2.568, 7.141, 2.59], [6.839, 7.722, 7.717], [0.444, 4.94, 4.983], [7.329, 8.668, 5.484], [4.675, 7.177, 6.17], [0.531, 8.312, 8.195], [6.084, 4.175, 1.473], [4.993, 7.509, 3.022], [2.047, 7.307, 5.163], [5.728, 5.295, 4.385], [0.069, 2.493, 10.17], [0.456, 9.453, 3.722], [1.965, 4.983, 8.252], [4.602, 4.073, 8.964], [9.998, 1.473, 2.152], [10.083, 7.87, 5.717], [10.354, 7.065, 3.105], [10.196, 5.206, 9.734], [5.339, 10.449, 1.93], [2.759, 10.416, 5.107], [5.524, 2.079, 9.874], [3.745, 5.741, 0.81], [8.531, 4.398, 3.075], [8.151, 2.158, 8.962], [0.986, 6.494, 0.848], [6.771, 2.542, 3.587], [8.676, 3.753, 0.706], [0.051, 0.094, 6.223], [10.044, 2.475, 5.231], [8.425, 5.597, 6.371], [10.062, 0.218, 8.796], [2.091, 2.618, 6.568], [7.788, 9.1, 2.362], [2.858, 7.188, 8.099], [8.383, 6.677, 1.184], [3.446, 4.784, 5.727], [7.559, 4.676, 9.032], [5.141, 2.216, 6.906], [5.055, 6.642, 8.95]], "Y": [[8.878, 8.828, 7.65], [6.636, 6.142, 2.449]], "Zr": [[6.767, 6.606, 5.873], [7.031, 0.48, 3.067], [1.48, 2.295, 1.356], [2.099, 3.561, 4.734], [3.913, 5.453, 7.626], [8.855, 8.489, 4.017], [3.782, 6.471, 4.316], [8.965, 4.22, 5.087], [1.124, 8.543, 1.88], [1.448, 3.087, 8.617], [10.476, 0.897, 4.024], [9.365, 0.823, 0.213], [1.394, 9.085, 6.013], [7.016, 6.563, 9.45], [9.197, 1.583, 7.085], [5.601, 3.37, 5.181], [1.186, 6.668, 9.266], [5.919, 0.283, 0.042], [3.475, 1.03, 6.751], [9.816, 5.298, 1.392], [4.404, 3.627, 0.433], [1.479, 10.01, 9.257], [4.16, 7.912, 1.154], [3.746, 0.615, 3.28]]}}, "structure_relaxed_by_dft": {"cubic_cell_side_angstrom": 10.486, "positions_angstrom": {"Al": [[8.31, 8.428, 0.657], [2.274, 5.48, 1.826], [6.464, 10.142, 5.988], [9.117, 3.721, 9.427], [7.506, 3.221, 1.985], [0.479, 6.655, 4.706]], "Hf": [[4.478, 8.39, 7.98], [6.401, 3.16, 8.215]], "O": [[0.961, 4.196, 2.19], [7.465, 1.476, 1.29], [5.094, 10.074, 7.048], [10.053, 3.31, 7.81], [2.937, 9.51, 2.253], [3.103, 4.748, 3.298], [9.933, 9.211, 0.799], [8.53, 0.16, 4.332], [1.297, 0.374, 0.588], [7.716, 0.235, 7.078], [3.899, 2.288, 4.66], [2.512, 1.304, 8.668], [8.617, 7.681, 9.467], [4.584, 9.327, 9.849], [3.619, 2.045, 1.682], [7.692, 9.938, 10.179], [2.373, 3.56, 0.013], [7.873, 6.729, 4.129], [5.601, 0.201, 4.505], [5.861, 4.769, 6.861], [2.711, 9.644, 7.542], [6.155, 7.539, 0.632], [7.629, 2.942, 6.234], [1.769, 1.791, 3.449], [2.164, 8.333, 10.392], [2.553, 7.103, 2.584], [6.758, 7.736, 7.734], [0.455, 4.947, 5.005], [7.339, 8.669, 5.514], [4.656, 7.161, 6.156], [0.531, 8.342, 8.159], [6.101, 4.201, 1.422], [4.986, 7.508, 3.007], [2.054, 7.306, 5.132], [5.725, 5.303, 4.376], [0.098, 2.46, 10.154], [0.42, 9.416, 3.675], [1.973, 4.989, 8.256], [4.596, 4.063, 8.941], [9.982, 1.447, 2.139], [10.068, 7.849, 5.707], [10.325, 7.03, 3.095], [10.197, 5.163, 9.733], [5.334, 10.403, 1.909], [2.742, 10.369, 5.103], [5.52, 2.069, 9.845], [3.771, 5.736, 0.823], [8.489, 4.372, 3.095], [8.149, 2.149, 8.966], [0.991, 6.454, 0.847], [6.675, 2.526, 3.534], [8.689, 3.71, 0.721], [0.04, 0.075, 6.18], [10.064, 2.488, 5.204], [8.415, 5.618, 6.404], [10.065, 0.25, 8.756], [2.066, 2.624, 6.568], [7.816, 9.088, 2.341], [2.807, 7.196, 7.991], [8.387, 6.659, 1.19], [3.462, 4.733, 5.702], [7.536, 4.658, 9.042], [5.149, 2.215, 6.883], [4.97, 6.653, 8.974]], "Y": [[8.841, 8.828, 7.659], [6.632, 6.145, 2.444]], "Zr": [[6.747, 6.604, 5.881], [7.007, 0.476, 3.048], [1.479, 2.281, 1.36], [2.064, 3.538, 4.712], [3.898, 5.454, 7.6], [8.839, 8.486, 4.023], [3.778, 6.456, 4.289], [8.959, 4.239, 5.116], [1.115, 8.514, 1.867], [1.442, 3.101, 8.61], [10.461, 0.88, 4.021], [9.324, 0.838, 0.201], [1.4, 9.031, 6.063], [6.954, 6.544, 9.441], [9.207, 1.572, 7.063], [5.552, 3.38, 5.16], [1.16, 6.664, 9.229], [5.905, 0.263, 0.014], [3.468, 1.045, 6.732], [9.802, 5.272, 1.423], [4.405, 3.611, 0.432], [1.498, 10.018, 9.269], [4.141, 7.898, 1.127], [3.738, 0.581, 3.278]]}}, "run_times": ["melt and quench on the learned potential PET-MAD-S 1.6 (with VASP's single points, to correct its pressure), 6 runs (98 to 103 atoms): 5,098 to 7,643 s each on 4 vCPUs (AMD EPYC).", "r²SCAN+rVV10 relaxation in VASP, 6 runs (98 to 103 atoms): 388 to 846 s each on 16 vCPUs (AMD EPYC, Intel Xeon).", "r²SCAN response to a field in VASP, 4 runs (98 to 103 atoms): 868 to 2,464 s each on 16 vCPUs (AMD EPYC, Intel Xeon).", "r²SCAN+rVV10 force constants in VASP, 4 runs (98 to 103 atoms): 522 to 696 s each on 16 vCPUs (AMD EPYC, Intel Xeon).", "r²SCAN+rVV10 elastic constants in VASP, 6 runs (98 to 103 atoms): 728 to 1,313 s each on 16 vCPUs (AMD EPYC).", "HSE06 levels in VASP, 4 runs (98 to 103 atoms): 269 to 297 s each on 16 vCPUs (AMD EPYC, Intel Xeon).", "r²SCAN optical spectrum in VASP, 4 runs (98 to 103 atoms): 534 to 824 s each on 16 vCPUs (AMD EPYC, Intel Xeon)."]}